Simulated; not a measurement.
{"formula": "Sc5MgAu4", "space_group": "P4/mmm", "property": "plasma frequency and Fermi velocity", "method": {"name": "r²SCAN", "program": "The DFT code and BoltzTraP2 26.3.1", "known_error": "In our tests on 28 metals, its plasma frequencies missed the measured ones by 13% in the median and were mostly too high, most of all in the magnets Fe and FeSn, at 1.7 and 2.6 times the measured."}, "notes": ["BoltzTraP2 interpolated the bands from 275 irreducible k-points. The sums over the Fermi surface are at 300 K, without spin–orbit coupling. The plasma frequency is Drude's, unscreened. All electrons are taken to have one mean free path λ, which isn't calculated. Correlations that make electrons heavier are left out."], "structure": {"cell": {"a": 3.432, "c": 17.04}, "sites": [["Sc", "1a", 0, 0, 0], ["Sc", "2g", 0, 0, 0.1944], ["Sc", "2g", 0, 0, 0.3869], ["Mg", "1d", 0.5, 0.5, 0.5], ["Au", "2h", 0.5, 0.5, 0.0987], ["Au", "2h", 0.5, 0.5, 0.2971]], "relaxed_in": "r²SCAN", "starting_structure": "a calculated one from the Alexandria database"}, "values": {"plasma_frequency_eV": 4.66, "rms_fermi_velocity_1e5_m_per_s": 5.02, "resistivity_times_mean_free_path_1e-16_ohm_m2": 11.9, "lowest_plasma_frequency_eV": 3.78, "highest_plasma_frequency_eV": 5.04, "resistivity_times_mean_free_path_along_best_axis_1e-16_ohm_m2": 10.3, "resistivity_times_mean_free_path_along_worst_axis_1e-16_ohm_m2": 17.4}, "ground_state": {"method": "r²SCAN", "program": "dft", "energy_above_hull_meV_per_atom": 63, "magnetic_order": "none"}, "notes_on_the_results": {"notes": ["The plasma frequency is 5.04 eV in the ab plane and 3.78 along c, with a root mean square of 4.66. On their own k-mesh, these sums have 0.66 states per eV and atom at the Fermi level.", "The resistivity times λ is 10.3 × 10⁻¹⁶ Ω m² in the ab plane and 17.4 along c, with a harmonic mean of 11.9."]}, "run_times": {"this_property": ["r²SCAN single point with band energies (10 atoms, 256 k-points, bands at 56 k-points): 22 s on 4 vCPUs (AMD EPYC).", "r²SCAN single point with band energies, 4 runs (10 atoms, 256 k-points): from 9 s (bands at 126 k-points) to 18 s (bands at 320 k-points) on 16 vCPUs (AMD EPYC), summing to 54 s.", "BoltzTraP2, band interpolation and Boltzmann transport, 3 runs (10 atoms, 9 bands): from 7 s (126 irreducible k-points) to 8 s (56 irreducible k-points) on 4 vCPUs (AMD EPYC), summing to 22 s.", "Together these used 17 vCPU-minutes."]}}